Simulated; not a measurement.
{"formula": "CsRbAs2S4", "space_group": "C2", "property": "relaxed structure and formation energy", "method": {"name": "r²SCAN+rVV10", "program": "dft"}, "notes": ["A learned potential took the relaxation's first steps, and DFT finished it. No distortion of lower symmetry was looked for, except any that an order of spins or orbitals brings, so the crystal may be unstable against one.", "The hull is built from a list of measured and predicted phases of these elements, in the same method. Most of those were relaxed by a learned potential and then loosely by DFT, which in a few left the potential's cell as it was.", "A label such as As1 counts that element's sites, in the structure's order.", "The formation energy is relative to bcc Cs, bcc Rb, grey As and orthorhombic S₈.", "Our list of phases has no other structure of this formula, so none was compared.", "The gap in r²SCAN+rVV10 is typically 20 to 30% too narrow, by our tests."], "structure": {"cell": {"a": 8.469, "b": 10.552, "c": 6.478, "beta": 116.68}, "sites": [["Cs", "2a", 0, 0, 0], ["Rb", "2b", 0, 0.3247, 0.5], ["As", "2a", 0, 0.5998, 0], ["As", "2b", 0, 0.728, 0.5], ["S", "4c", 0.1925, 0.6015, 0.449], ["S", "4c", 0.1941, 0.7255, 0.9508]], "relaxed_in": "r²SCAN+rVV10", "before_relaxation": {"source": "a calculated one from the Open Quantum Materials Database", "space_group": "C2", "cell": {"a": 8.976, "b": 10.479, "c": 6.631, "beta": 118.13}, "sites": [["Cs", "2a", 0, 0, 0], ["Rb", "2b", 0, 0.3028, 0.5], ["As", "2a", 0, 0.5898, 0], ["As", "2b", 0, 0.7133, 0.5], ["S", "4c", 0.1839, 0.5855, 0.451], ["S", "4c", 0.1856, 0.7169, 0.9537]]}}, "values": {"formation_energy_eV_per_atom": -0.742, "energy_above_hull_meV_per_atom": 60, "cohesive_energy_eV_per_atom": 3.25, "band_gap_eV": 2.07, "gap_is_direct": false, "least_direct_gap_eV": 2.11, "density_g_per_cm3": 3.19, "volume_Å3_per_atom": 32.33, "magnetic_order": "none", "dimensions_of_bonding": 3, "is_polar": true, "nearest_neighbours_Å": {"As–S": 2.24, "Cs–S": 3.41, "Rb–S": 3.42}, "neighbours": {"Cs": "6 S (2 at 3.41, 2 at 3.43 and 2 at 3.51 Å)", "Rb": "6 S (2 at 3.42, 2 at 3.43 and 2 at 3.49 Å)", "As1": "4 S (2 at 2.24 and 2 at 2.62 Å, the nearest two 108° apart)", "As2": "4 S (2 at 2.24 and 2 at 2.63 Å, the nearest two 107° apart)", "S1": "2 As at 2.24 and 2.62 Å (92° apart), 2 Rb at 3.42 and 3.43 Å and 1 Cs at 3.51 Å", "S2": "2 As at 2.24 and 2.63 Å (92° apart), 2 Cs at 3.41 and 3.43 Å and 1 Rb at 3.49 Å"}, "lowest_mixture_of_other_formulas": [{"formula": "CsAsS2", "space_group": "P2_1/c", "share_of_atoms": 0.5, "formation_energy_eV_per_atom": -0.822, "structure_is_by_analogy": true}, {"formula": "RbAsS2", "space_group": "Cc", "share_of_atoms": 0.5, "formation_energy_eV_per_atom": -0.781, "structure_is_by_analogy": true}], "energy_above_that_mixture_meV_per_atom": 60}, "notes_on_the_results": {"notes": ["Through its 4 S, each As shares edges with 2 As. That count leaves out Cs and Rb.", "No moments survive from a start with parallel spins.", "The band gap is indirect, from a point near k = (0.38, 0.48, −0.18) to a point near k = (0.07, 1, −0.29). The least direct gap lies at a point near k = (0.08, 1, −0.2). Here k is in the reciprocal axes of the conventional cell."], "on_the_method": {"known_error": "On compounds with a large volume per atom in our tests, it missed measured formation enthalpies by 0.06 eV per atom and volumes by 1.7% on average. Its competing phases and elements may have used any of our builds. Put on one zero, their energies agreed within 0.13 meV per atom in nine of ten, but about one magnetic run in fifty ended in another state."}}, "run_times": {"relaxation_and_ground_state": ["The learned potential PET-MAD, first guess at the structure, which DFT may not use (8 atoms): 11 s on 4 vCPUs (Intel Xeon).", "r²SCAN+rVV10 single point, 2 runs (8 atoms): 9 s (36 k-points, spin-polarised) and 11 s (150 k-points) on 4 vCPUs (AMD EPYC).", "r²SCAN+rVV10 relaxation (8 atoms, 36 k-points, 7 steps): 11 s on 4 vCPUs (AMD EPYC).", "r²SCAN+rVV10 single point with band energies (8 atoms, 36 k-points, bands at 108 k-points): 14 s on 16 vCPUs (Intel Xeon).", "r²SCAN+rVV10 single point with band energies, 3 runs (8 atoms, 36 k-points): from 6 s (bands at 10 k-points) to 12 s (bands at 54 k-points) on 4 vCPUs (AMD EPYC), summing to 25 s.", "Together these used 8.2 vCPU-minutes."]}}